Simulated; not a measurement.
{"formula": "HfP2O6F2", "space_group": "P-3m1", "property": "phonon spectrum", "method": {"name": "harmonic phonons by finite displacements in r²SCAN+rVV10", "program": "The DFT code for the forces and phonopy 4.13 for the interpolation, with our own scripts for the force constants and sums", "known_error": "In our tests of r²SCAN on insulators without moments, the highest optical frequency at Γ, without any longitudinal shift, was typically 1.3% from the measured one (91 crystals) and the entropy at 298 K 1.2% (62), with nine in ten within about 6 and 4%, but one soft polar mode was 30% too low."}, "notes": ["The force constants are from frozen waves at 4 distinct wavevectors, on a superlattice that is at least 10 Å across.", "The LO–TO splitting is from Born charges and ε∞ found by perturbation theory with r²SCAN.", "The optical frequencies at Γ are without the shift of the longitudinal modes.", "The sums over the modes are given whether or not the crystal survives to each temperature, and leave out anharmonicity and thermal expansion.", "An instability between the calculated wavevectors could be missed, as could a weak one to a uniform strain.", "The Debye temperature is that of a Debye spectrum with the same mean frequency, and can lie far from the usual one, which rests on the sound waves.", "The values leave out spin–orbit coupling.", "The remaining notes are on the crystal's structure and ground state.", "The gap in r²SCAN+rVV10 is typically 20 to 30% too narrow, by our tests."], "caution": "Some of these results are doubtful; see the notes after them.", "values": {"has_imaginary_modes": null, "highest_frequency_cm-1": 1316, "optical_frequencies_at_gamma_cm-1": [7, 7, 62, 170, 171, 171, 207, 207, 210, 210, 254, 260, 369, 369, 403, 403, 475, 516, 580, 580, 583, 583, 896, 898, 1094, 1114, 1114, 1122, 1122, 1165], "highest_longitudinal_frequency_at_gamma_cm-1": 1298, "frequencies_at_zone_boundary_cm-1": {"L": [23, 43, 71, 114, 128, 148, 183, 188, 190, 205, 211, 215, 232, 241, 264, 354, 386, 394, 394, 494, 496, 580, 585, 591, 596, 900, 907, 1098, 1114, 1119, 1124, 1131, 1290], "A": [40, 52, 52, 61, 61, 65, 163, 163, 169, 190, 190, 222, 222, 244, 300, 357, 357, 411, 411, 515, 518, 577, 577, 585, 585, 898, 941, 1114, 1114, 1122, 1122, 1142, 1180], "M": [54, 57, 68, 108, 121, 145, 186, 189, 190, 204, 217, 219, 231, 239, 274, 356, 380, 393, 398, 489, 499, 570, 586, 594, 603, 894, 896, 1107, 1113, 1118, 1121, 1133, 1316]}, "dispersion_cm-1": {"(ζ, 0, 0)": {"ζ = 0": [0, 0, 0, 7, 7, 62, 170, 171, 171, 207, 207, 210, 254, 260, 285, 369, 390, 403, 403, 475, 516, 580, 582, 583, 583, 896, 898, 1094, 1114, 1122, 1122, 1165, 1298], "ζ = 1/4*": [34, 39, 59, 83, 90, 104, 175, 181, 194, 200, 206, 222, 233, 241, 289, 363, 385, 399, 399, 480, 509, 570, 581, 593, 597, 895, 897, 1100, 1117, 1119, 1121, 1145, 1309], "ζ = 1/2": [54, 57, 68, 108, 121, 145, 186, 189, 190, 204, 217, 219, 231, 239, 274, 356, 380, 393, 398, 489, 499, 570, 586, 594, 603, 894, 896, 1107, 1113, 1118, 1121, 1133, 1316]}, "(ζ, ζ, 0)": {"ζ = 0": [0, 0, 0, 7, 7, 62, 170, 171, 171, 207, 207, 210, 254, 260, 285, 369, 390, 403, 403, 475, 516, 580, 582, 583, 583, 896, 898, 1094, 1114, 1122, 1122, 1165, 1298], "ζ = 1/3*": [55, 92, 92, 125, 125, 132, 180, 204, 204, 210, 210, 210, 228, 250, 250, 356, 381, 381, 404, 494, 494, 560, 594, 603, 603, 894, 894, 1099, 1099, 1114, 1143, 1143, 1307], "ζ = 1/2": [54, 57, 68, 108, 121, 145, 186, 189, 190, 204, 217, 219, 231, 239, 274, 356, 380, 393, 398, 489, 499, 570, 586, 594, 603, 894, 896, 1107, 1113, 1118, 1121, 1133, 1316]}, "(0, 0, ζ)": {"ζ = 0": [0, 0, 0, 7, 7, 62, 170, 171, 171, 207, 207, 210, 210, 254, 295, 369, 369, 403, 403, 516, 516, 580, 580, 583, 583, 898, 933, 1114, 1114, 1122, 1122, 1163, 1165], "ζ = 1/4*": [28, 35, 35, 43, 43, 64, 168, 168, 169, 197, 197, 218, 218, 249, 298, 362, 362, 408, 408, 515, 517, 579, 579, 585, 585, 898, 937, 1114, 1114, 1122, 1122, 1149, 1176], "ζ = 1/2": [40, 52, 52, 61, 61, 65, 163, 163, 169, 190, 190, 222, 222, 244, 300, 357, 357, 411, 411, 515, 518, 577, 577, 585, 585, 898, 941, 1114, 1114, 1122, 1122, 1142, 1180]}}, "density_of_states": {"bin_width_cm-1": 100, "percent_of_modes": [12, 17, 17, 9, 6, 13, 1, 0, 4, 2, 2, 13, 2, 1]}, "mean_frequency_cm-1": 484, "mean_frequency_by_element_cm-1": {"Hf": 162, "P": 672, "O": 511, "F": 378}, "debye_temperature_of_the_mean_frequency_K": 929, "widest_gap_cm-1": 291, "branch_groups": [{"branches": 6, "range_cm-1": [0, 148], "kinetic_energy_percent": {"O": 50, "Hf": 28, "F": 12}}, {"branches": 9, "range_cm-1": [163, 300], "kinetic_energy_percent": {"O": 43, "F": 33, "Hf": 13, "P": 11}}, {"branches": 4, "range_cm-1": [354, 411], "kinetic_energy_percent": {"O": 87, "F": 11}}, {"branches": 2, "range_cm-1": [475, 518], "kinetic_energy_percent": {"O": 61, "P": 20, "F": 19}}, {"branches": 4, "range_cm-1": [560, 603], "kinetic_energy_percent": {"O": 51, "P": 37}}, {"branches": 2, "range_cm-1": [894, 941], "kinetic_energy_percent": {"F": 56, "P": 38}}, {"branches": 6, "range_cm-1": [1091, 1316], "kinetic_energy_percent": {"O": 71, "P": 29}}], "zero_point_energy_meV_per_atom": 90.1, "vibrational_free_energy_meV_per_atom": {"50 K": 90, "100 K": 88, "200 K": 78, "298 K": 61, "600 K": -21, "1000 K": -181}, "vibrational_entropy_J_per_K_mol_atoms": {"50 K": 2.2, "100 K": 5.9, "200 K": 13.2, "298 K": 19.1, "600 K": 32.5, "1000 K": 44.0}, "isochoric_heat_capacity_J_per_K_mol_atoms": {"50 K": 3.5, "100 K": 7.7, "200 K": 13.2, "298 K": 16.5, "600 K": 21.4, "1000 K": 23.5}, "isochoric_specific_heat_at_298_K_J_per_g_K": 0.484, "mean_on_site_force_constant_N_per_m": {"Hf": 434, "P": 1091, "O": 388, "F": 250}, "rms_displacement_along_one_axis_at_298_K_Å": null, "rms_displacement_along_one_axis_at_0_K_Å": null, "rms_displacement_by_axis_at_298_K_Å": null}, "structure": {"cell": {"a": 5.431, "c": 5.721}, "sites": [["Hf", "1a", 0, 0, 0], ["P", "2d", "1/3", "2/3", 0.275], ["O", "6i", 0.1788, 0.8212, 0.2051], ["F", "2d", "1/3", "2/3", 0.5457]], "relaxed_in": "r²SCAN+rVV10", "starting_structure": "a calculated one, made by putting other elements into a structure from the Materials Project or the Crystallography Open Database and relaxing it with the learned potential PET-OMat"}, "ground_state": {"method": "r²SCAN+rVV10", "program": "dft", "energy_above_hull_meV_per_atom": 0, "magnetic_order": "none"}, "notes_on_the_results": {"notes": ["No mode is imaginary at the wavevectors that were calculated. Between them the interpolation dips to 5i cm⁻¹ in a few modes, which is probably its own error.", "The mode of 7 cm⁻¹ at Γ is within the calculation's noise of zero, and so might be imaginary.", "The zone's boundary is listed only where a wave doubles the cell. The softest mode there has 47% of its kinetic energy on Hf, 25% on F and 23% on O. F moves furthest.", "The displacements are unsettled and may be far off, and the sums at 50 to 200 K are less sure than the rest, since they rest on the longest waves, which the interpolation makes too soft.", "The dispersion's lines are in the reciprocal axes of the conventional cell, and run from Γ up to the wave that doubles the primitive cell. A point with * is interpolated, which is least sure for the lowest branches, and can make a real mode imaginary. At ζ = 0 the longitudinal modes have their shift for that direction. Here the interpolation may well make the lowest modes too soft."]}, "run_times": {"this_property": ["r²SCAN+rVV10 single point, 11 runs (11 atoms, 72 k-points): 10 to 19 s each on 4 vCPUs (AMD EPYC), summing to 3.1 min.", "r²SCAN+rVV10 single point, 27 runs (22 atoms, 36 k-points): 8 to 17 s each on 16 vCPUs (AMD EPYC), summing to 5.5 min.", "r²SCAN DFPT permittivity and Born charges with their ground state (11 atoms, 72 k-points, further k-points of its own for the field's response): 12 s on 16 vCPUs (AMD EPYC).", "phonopy, phonon spectrum and thermal properties from given force constants (11 atoms): 3 s on 4 vCPUs (AMD EPYC).", "phonopy, phonon density of states from given force constants (11 atoms): 2 s on 4 vCPUs (AMD EPYC).", "phonopy, phonon dispersion from given force constants (11 atoms): 2 s on 4 vCPUs (AMD EPYC).", "Together these used 1.7 vCPU-hours."]}}